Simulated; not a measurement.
{"formula": "Ag2Co2GeO6", "space_group": "C2/m", "property": "band gap", "method": {"name": "HSE06, without phonons or spin–orbit coupling, but for the values that name the coupling", "program": "dft", "known_error": "In our tests on eight compounds of Cr, Fe, Co or Ni without moments, HSE06's gap was always wider than the measured one, by 0.5 to 2.3 eV, about as much as it lay above plain r²SCAN's."}, "notes": ["If this gap lies between the filled and the empty d levels of Co, HSE06 may overstate it, since in pyrite it sets such levels over 1 eV farther apart than GW does (Zhang and Jiang, 2021, Front. Chem. 9, 747972).", "HSE06's band edges were sought on its k-mesh, at points where the ground state's bands lie at or near their edges, and where its own levels pointed to a narrower gap. So a place that symmetry doesn't fix is usually taken from those bands, and is only rough.", "Coordinates of k are in the reciprocal axes of the conventional cell."], "values": {"band_gap_eV": 3.0, "gap_type": "indirect", "valence_top_at": "near k = (0.19, 0.76, −0.01)", "conduction_bottom_at": "Γ", "least_direct_gap_eV": 3.53, "least_direct_gap_at": "Γ", "band_gap_with_spin_orbit_eV": 3.0}, "structure": {"cell": {"a": 4.937, "b": 8.486, "c": 6.372, "beta": 112.97}, "sites": [["Ag", "4g", 0, 0.3276, 0], ["Co", "4h", 0, 0.3331, 0.5], ["Ge", "2c", 0, 0, 0.5], ["O", "4i", 0.4123, 0, 0.6686], ["O", "8j", 0.0814, 0.1674, 0.3322]], "relaxed_in": "r²SCAN+U (U = 2.3 eV on Co)", "starting_structure": "a calculated one from the Alexandria database"}, "ground_state": {"method": "r²SCAN+U", "program": "dft", "energy_above_hull_meV_per_atom": 69, "band_gap_eV": 1.87, "magnetic_order": "none"}, "notes_on_the_results": {"notes": ["Spin–orbit coupling doesn't change the gap in r²SCAN on this structure, and so is taken not to change HSE06's."]}, "run_times": {"this_property": ["HSE06 single point with band energies (11 atoms, 100 k-points, bands at 8 k-points): 13 s on 16 vCPUs (AMD EPYC).", "r²SCAN single point, 2 runs (11 atoms): 6 s (100 k-points) and 18 s (288 k-points) on 4 vCPUs (Intel Xeon).", "r²SCAN single point with band energies (11 atoms, 100 k-points, bands at 167 k-points): 5 s on 16 vCPUs (AMD EPYC).", "r²SCAN single point with band energies, 2 runs (11 atoms, 100 k-points): 11 s (bands at 15 k-points) and 16 s (bands at 35 k-points) on 4 vCPUs (Intel Xeon).", "r²SCAN+SOC single point with band energies (11 atoms, 100 k-points, with a search for the band edges over many further k-points): 10 s on 16 vCPUs (AMD EPYC).", "Together these used 11 vCPU-minutes.", "Of these, the runs added for a hybrid functional (methods run: HSE06) used 3.5 vCPU-minutes.", "Of these, the runs added for a study of the band edges with spin–orbit coupling (methods run: r²SCAN, r²SCAN+SOC) used 7.4 vCPU-minutes.", "A calculation may also rest on runs that weren't added for it."]}}